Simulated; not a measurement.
{"formula": "WMoTe2S2", "space_group": "P-6m2", "property": "relaxed structure and formation energy", "method": {"name": "r²SCAN+rVV10", "program": "our DFT code", "known_error": "On layered crystals in our tests, it missed measured formation enthalpies by 0.08 eV per atom and volumes by 1.9% on average. Its competing phases and elements may have used one too. Put on one zero, their energies agreed within 0.13 meV per atom in nine of ten, but about one magnetic run in fifty ended in another state."}, "notes": ["A learned potential took the relaxation's first steps, and DFT finished it. No distortion of lower symmetry was looked for, except any that an order of spins or orbitals brings, so the crystal may be unstable against one.", "The values with spin–orbit coupling rest on a further run, with no atom moved. All the others leave it out. In our tests on six compounds, our DFT code and VASP differed by 0.01 eV per atom on average in the coupling's effect on the formation energy.", "The hull is built from a list of measured and predicted phases of these elements, in the same method. Most of those were relaxed by a learned potential and then loosely by DFT, which in a few left the potential's cell as it was.", "In our tests the cohesive energies of 22 transition metals missed by 0.4 eV per atom on average, and a compound carries its elements' errors in proportion.", "Through its 6 S, W shares edges with 6 W. Through its 6 Te, Mo shares edges with 6 Mo.", "The formation energy is relative to bcc W, bcc Mo, trigonal Te and orthorhombic S₈."], "caution": "Some of these results are doubtful; see the notes after them.", "values": {"formation_energy_eV_per_atom": -0.521, "energy_above_hull_meV_per_atom": 90, "cohesive_energy_eV_per_atom": 4.78, "band_gap_eV": 0.0, "states_at_fermi_level_per_eV_per_atom": 0.06, "unenhanced_sommerfeld_coefficient_mJ_per_K2_per_mol_of_atoms": 0.14, "density_g_per_cm3": 7.7, "volume_Å3_per_atom": 21.53, "magnetic_order": "none", "formation_energy_with_spin_orbit_eV_per_atom": -0.504, "band_gap_with_spin_orbit_eV": 0.0, "states_at_fermi_level_with_spin_orbit_per_eV_per_atom": 0.07, "dimensions_of_bonding": 2, "is_polar": false, "nearest_neighbours_Å": {"W–S": 2.45, "Mo–Te": 2.69}, "neighbours": {"W": "6 S at 2.45 Å and 6 W at 3.33 Å [WS₆ trigonal prism]", "Mo": "6 Te at 2.69 Å and 6 Mo at 3.33 Å [MoTe₆ trigonal prism]", "Te": "3 Mo at 2.69 Å", "S": "3 W at 2.45 Å"}, "lowest_mixture_of_other_formulas": [{"formula": "MoTe2", "space_group": "P6_3/mmc", "share_of_atoms": 0.5, "formation_energy_eV_per_atom": -0.306, "structure_is_from": "the Materials Project"}, {"formula": "WS2", "space_group": "P6_3/mmc", "share_of_atoms": 0.5, "formation_energy_eV_per_atom": -0.916, "structure_is_from": "the Materials Project"}], "energy_above_that_mixture_meV_per_atom": 90}, "structure": {"cell": {"a": 3.334, "c": 13.416}, "sites": [["W", "1a", 0, 0, 0], ["Mo", "1d", "1/3", "2/3", 0.5], ["Te", "2g", 0, 0, 0.3601], ["S", "2h", "1/3", "2/3", 0.1126]], "relaxed_in": "r²SCAN+rVV10", "before_relaxation": {"source": "a calculated one from the Alexandria database", "space_group": "P-6m2", "cell": {"a": 3.354, "c": 14.774}, "sites": [["W", "1a", 0, 0, 0], ["Mo", "1d", "1/3", "2/3", 0.5], ["Te", "2g", 0, 0, 0.3718], ["S", "2h", "1/3", "2/3", 0.1027]]}}, "notes_on_the_results": {"notes": ["The states at the Fermi level are averaged over about 0.1 eV. Its bands overlap so little that this average may be what gives it most of them, so they and the Sommerfeld coefficient are only rough.", "The strongest bonds, judged by their lengths, form layers, and the shortest contact between those is Te–S at 3.84 Å.", "Another structure of this formula, one from the Materials Project in space group P-3m1, is level with the crystal, and has nearly the same volume.", "No lower state came from starting with parallel spins.", "Any gap is under 0.05 eV, as the valence and conduction bands touch or nearly do. They are at most 0.03 eV apart.", "With spin–orbit coupling any gap is at most 0.04 eV.", "Its bands, in r²SCAN+rVV10, touch or overlap only slightly, and that functional can close a real gap."]}, "run_times": {"relaxation_and_ground_state": ["The learned potential PET-MAD, first guess at the structure, which DFT may not use (6 atoms): 12 s on 4 vCPUs (Intel Xeon).", "Our DFT code, r²SCAN+rVV10 single point, 5 runs (6 atoms): from 9 s (363 k-points, light settings) to 16 s (363 k-points, spin-polarised, light settings) on 4 vCPUs (AMD EPYC), summing to 65 s.", "Our DFT code, r²SCAN+rVV10 relaxation, 2 runs (6 atoms): 19 s (162 k-points, 7 steps) and 22 s (363 k-points, 6 steps) on 4 vCPUs (AMD EPYC).", "Our DFT code, r²SCAN+rVV10 relaxation (6 atoms, 900 k-points, 4 steps): 12 s on 16 vCPUs (AMD EPYC).", "Our DFT code, r²SCAN+rVV10 single point with band energies, 2 runs (6 atoms, 432 k-points): 11 s (bands at 8 k-points) and 29 s (bands at 152 k-points) on 4 vCPUs (AMD EPYC).", "Our DFT code, r²SCAN+rVV10 single point with band energies (6 atoms, 432 k-points, bands at 457 k-points): 16 s on 16 vCPUs (AMD EPYC).", "Our DFT code, r²SCAN+rVV10 single point with density of states (6 atoms, 243 k-points, 1,944-point k-mesh for the density of states): 25 s on 4 vCPUs (AMD EPYC).", "Our DFT code, r²SCAN+rVV10+SOC single point with density of states (6 atoms, 243 k-points, 1,944-point k-mesh for the density of states): 30 s on 16 vCPUs (AMD EPYC).", "Our DFT code, r²SCAN+rVV10+SOC single point with band energies (6 atoms, 243 k-points, bands at 10 k-points): 9 s on 16 vCPUs (AMD EPYC).", "Together these used 30 vCPU-minutes."]}}